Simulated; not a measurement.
{"formula": "KNa2HgF6", "space_group": "R3", "property": "relaxed structure and formation energy", "method": {"name": "r²SCAN", "program": "dft", "known_error": "On oxides and halides in our tests, it missed measured formation enthalpies by 0.07 eV per atom and volumes by 1% on average. Its competing phases and elements may have used any of our builds. Put on one zero, their energies agreed within 0.13 meV per atom in nine of ten, but about one magnetic run in fifty ended in another state."}, "notes": ["A learned potential took the relaxation's first steps, and DFT finished it. No distortion of lower symmetry was looked for, except any that an order of spins or orbitals brings, so the crystal may be unstable against one.", "The values with spin–orbit coupling rest on a further run, with no atom moved and the spins started along c. All the others leave it out.", "The hull is built from a list of measured and predicted phases of these elements, in the same method. Most of those were relaxed by a learned potential and then loosely by DFT, which in a few left the potential's cell as it was.", "The states at the Fermi level are averaged over about 0.1 eV.", "A label such as Na1 counts that element's sites, in the structure's order.", "The formation energy is relative to bcc K, bcc Na, solid Hg and F₂ molecules.", "Our list of phases has no other structure of this formula, so none was compared.", "Without a U, r²SCAN can turn an insulating oxide or halide with moments into a metal.", "r²SCAN can give a metal moments that are too large, or that the real one lacks, and can choose the wrong order."], "caution": "Some of these results are doubtful; see the notes after them.", "structure": {"cell": {"a": 5.88, "c": 15.746}, "sites": [["K", "3a", 0, 0, 0], ["Na", "3a", 0, 0, 0.2106], ["Na", "3a", 0, 0, 0.7248], ["Hg", "3a", 0, 0, 0.5215], ["F", "9b", 0.0042, 0.3468, 0.7907], ["F", "9b", 0.0925, 0.729, 0.2819]], "relaxed_in": "r²SCAN", "before_relaxation": {"source": "a calculated one from the Alexandria database", "space_group": "R3", "cell": {"a": 6.009, "c": 16.106}, "sites": [["K", "3a", 0, 0, 0], ["Na", "3a", 0, 0, 0.2109], ["Na", "3a", 0, 0, 0.7232], ["Hg", "3a", 0, 0, 0.5194], ["F", "9b", 0.0031, 0.3476, 0.7884], ["F", "9b", 0.0857, 0.7197, 0.2791]]}}, "values": {"formation_energy_eV_per_atom": -2.278, "energy_above_hull_meV_per_atom": 65, "cohesive_energy_eV_per_atom": 3.15, "band_gap_eV": 0.0, "states_at_fermi_level_per_eV_per_atom": 1.0, "unenhanced_sommerfeld_coefficient_mJ_per_K2_per_mol_of_atoms": 2.35, "density_g_per_cm3": 4.22, "volume_Å3_per_atom": 15.72, "magnetic_order": "ferromagnetic", "kind_of_order_is_decided_in_this_method": false, "net_moment_μB_per_formula_unit": 1.0, "formation_energy_with_spin_orbit_eV_per_atom": -2.282, "band_gap_with_spin_orbit_eV": 0.0, "states_at_fermi_level_with_spin_orbit_per_eV_per_atom": 1.0, "dimensions_of_bonding": 3, "is_polar": true, "nearest_neighbours_Å": {"Hg–F": 2.19, "Na–F": 2.23, "K–F": 2.55}, "neighbours": {"K": "6 F (3 at 2.55 and 3 at 2.73 Å) [KF₆ octahedron, angles 75 to 110°]", "Na1": "6 F (3 at 2.23 and 3 at 2.35 Å) [NaF₆ octahedron, angles 78 to 97°]", "Na2": "6 F (3 at 2.28 and 3 at 2.37 Å) [NaF₆ octahedron, angles 73 to 101°]", "Hg": "6 F (3 at 2.19 and 3 at 2.20 Å) [HgF₆ octahedron, angles 80 to 100°]", "F1": "1 Hg at 2.19 Å, 2 Na at 2.28 and 2.35 Å and 1 K at 2.73 Å", "F2": "1 Hg at 2.20 Å, 2 Na at 2.23 and 2.37 Å and 1 K at 2.55 Å"}, "shortest_distances_of_other_pairs_Å": {"Na–Hg": 3.2, "K–Na": 3.32}, "lowest_mixture_of_other_formulas": [{"formula": "KHgF4", "space_group": "I4/mcm", "share_of_atoms": 0.6, "formation_energy_eV_per_atom": -1.938, "structure_is_by_analogy": true}, {"formula": "NaF", "space_group": "Fm-3m", "share_of_atoms": 0.4, "formation_energy_eV_per_atom": -2.951, "structure_is_from": "the Materials Project"}], "energy_above_that_mixture_meV_per_atom": 65}, "notes_on_the_results": {"notes": ["Through its 6 F, Na1 shares edges with 3 Hg, and corners with 6 Na (Na–F–Na 128 to 149°). Through its 6 F, Na2 shares a face with 1 Hg, and corners with 6 Na (Na–F–Na 128 to 149°) and 3 Hg. Through its 6 F, Hg shares a face with 1 Na, edges with 3 Na, and corners with 3 Na. That count leaves out K.", "The magnetic order is undecided, since the lowest states are too close to rank with confidence.", "The Hg ions lie on a symmetry axis and, by a rough count from the net moment, may have their d level partly filled. Uniform strains that split it led to no clearly lower state, but no run started from a Jahn–Teller distortion that alternates from ion to ion. So r²SCAN could have missed a gap that needs such a distortion, or an order of the orbitals or charges."]}, "run_times": {"relaxation_and_ground_state": ["The learned potential PET-MAD, first guess at the structure, which DFT may not use (10 atoms): 14 s on 4 vCPUs (Intel Xeon).", "r²SCAN single point, 5 runs (10 atoms): from 16 s (4×4×4 k-mesh, spin-polarised) to 30 s (256 k-points, spin-polarised, light settings) on 4 vCPUs (Intel Xeon), summing to 1.8 min.", "r²SCAN single point, 9 runs (spin-polarised): from 13 s (20 atoms, 108 k-points, light settings) to 53 s (40 atoms, 64 k-points, light settings) on 16 vCPUs, summing to 5.0 min.", "r²SCAN relaxation (10 atoms, 320 k-points, spin-polarised, 4 steps): 19 s on 16 vCPUs (AMD EPYC).", "r²SCAN single point with band energies, 2 runs (10 atoms, 784 k-points, spin-polarised): 25 s (bands at 10 k-points) and 49 s (bands at 246 k-points) on 16 vCPUs (Intel Xeon).", "r²SCAN single point with density of states (10 atoms, 5×5×5 k-mesh, 10×10×10 k-mesh for the density of states, spin-polarised): 16 s on 16 vCPUs (AMD EPYC).", "r²SCAN+SOC single point with density of states (10 atoms, 5×5×5 k-mesh, 10×10×10 k-mesh for the density of states): 90 s on 16 vCPUs (Intel Xeon).", "Together these used 2.4 vCPU-hours."]}}